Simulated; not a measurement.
{"formula": "Ba2ZnAl4Si3", "space_group": "P-4m2", "property": "orbital make-up of the electronic states", "method": {"name": "r²SCAN, with Löwdin's projections of the states", "program": "our DFT code", "known_error": "In our tests on 61 crystals, our DFT code and VASP agreed within 0.05 eV on a centre and 1 point on a share nine times in ten, but another choice of orbitals often changes a share by 10 to 60% of itself, and typically moves a centre by 0.1 eV, or by 0.3 for an early metal's d and 0.7 for a metal's p."}, "notes": ["Our DFT code projects the states on free atoms' orbitals, made orthogonal by Löwdin's method, and our own script averages over energy, so counts and shares are approximate.", "A shell's centre is the mean energy of the middle 80% of its filled states, over all its element's atoms, and its marks are the means around their 10% and 90% points. Its count includes its share of the bonds, so a formally empty shell has one too.", "In our tests against measurement (in arXiv:1505.05245 and arXiv:2007.11150), r²SCAN put the d states of Zn and Cd 1.6 to 3.2 eV too high.", "Energies are from the Fermi level, and states are counted down to −17 eV. A shell may have gaps between its marks, so its centre is a mean and needn't be a level. Weight in a distant band can pull a mark far out, and the centre too.", "Densities of states are of both spins, and are converged to about 5%, except beside narrow peaks and in dips. Those at the Fermi level are averaged over about 0.1 eV, so beside a steep edge they take in its tail.", "The rest of the states lies in shells that aren't named, such as most elements' outer s, or in no orbital, as between the atoms. Most metals' empty p shells aren't projected on, so their neighbours' counts and shares take in part of that weight.", "The empty d shell of Ba is projected on for the shares, and not for the counts.", "The d shell of Ba is wide enough to take in part of the neighbours' states, so its weight at the Fermi level can be too high.", "These states are calculated without spin–orbit coupling, which would split Ba 5p."], "structure": {"cell": {"a": 4.596, "c": 10.339}, "sites": [["Ba", "2g", 0, 0.5, 0.243], ["Zn", "1a", 0, 0, 0], ["Al", "1c", 0.5, 0.5, 0.5], ["Al", "1d", 0, 0, 0.5], ["Al", "2g", 0, 0.5, 0.878], ["Si", "1b", 0.5, 0.5, 0], ["Si", "2g", 0, 0.5, 0.6216]], "relaxed_in": "r²SCAN", "starting_structure": "a calculated one from the Alexandria database"}, "values": {"filled_shells": {"Ba 5p": {"electrons_per_atom": 5.9, "centre_eV": -13.92, "lower_mark_eV": -14.1, "upper_mark_eV": -12.4}, "Zn 3d": {"electrons_per_atom": 10.0, "centre_eV": -7.65, "lower_mark_eV": -7.8, "upper_mark_eV": -7.4}, "Al 3p": {"electrons_per_atom": 2.3, "centre_eV": -3.95, "lower_mark_eV": -9.9, "upper_mark_eV": -0.8}, "Si 3p": {"electrons_per_atom": 3.2, "centre_eV": -3.56, "lower_mark_eV": -6.7, "upper_mark_eV": -1.5}}, "states_at_the_fermi_level_per_eV_per_atom": 0.25, "mean_states_per_eV_per_atom_in_ranges_from_the_fermi_level": {"−1.5 to 0 eV": 0.31, "−0.3 to 0 eV": 0.28, "0 to 0.3 eV": 0.26, "0 to 1.5 eV": 0.49}, "shares_at_the_fermi_level_percent": {"Al 3p": 35, "Ba 5d": 22, "Si 3p": 14, "the rest": 30}, "states_at_the_fermi_level_per_eV_per_atom_of_its_element": {"Ba 5d": 0.27, "Zn 3d": 0.007, "Al 3p": 0.21, "Si 3p": 0.11}}, "ground_state": {"method": "r²SCAN", "program": "our DFT code", "energy_above_hull_meV_per_atom": 73, "magnetic_order": "none"}, "notes_on_the_results": {"notes": ["Within 1.5 eV of the Fermi level the density of states, per eV and atom and averaged over about 0.1 eV, is highest (0.62) at +1.10 eV. Within 1.5 eV of the Fermi level it is lowest (0.16) at −0.75 eV."]}, "run_times": {"this_property": ["Our DFT code, r²SCAN single point with density of states, 2 runs (10 atoms, 256 k-points, 1,372-point k-mesh for the density of states): 20 to 22 s each on 16 vCPUs (AMD EPYC).", "Of these, the runs added for the analysis of the shells (methods run: r²SCAN) used 5.9 vCPU-minutes.", "Of these, the runs added for the analysis of the Fermi level (methods run: r²SCAN) used 5.3 vCPU-minutes.", "A calculation may also rest on runs that weren't added for it."]}}